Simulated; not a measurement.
{"formula": "Cs3Cd2F7", "space_group": "I4/mmm", "property": "relaxed structure and formation energy", "method": {"name": "r²SCAN", "program": "dft", "known_error": "On oxides and halides in our tests, it missed measured formation enthalpies by 0.07 eV per atom and volumes by 1% on average. Its competing phases and elements may have used any of our builds. Put on one zero, their energies agreed within 0.13 meV per atom in nine of ten, but about one magnetic run in fifty ended in another state."}, "notes": ["A learned potential took the relaxation's first steps, and DFT finished it. No distortion of lower symmetry was looked for, except any that an order of spins or orbitals brings, so the crystal may be unstable against one.", "The hull is built from a list of measured and predicted phases of these elements, in the same method. Most of those were relaxed by a learned potential and then loosely by DFT, which in a few left the potential's cell as it was.", "A label such as Cs1 counts that element's sites, in the structure's order.", "The formation energy is relative to bcc Cs, hcp Cd and F₂ molecules.", "Our list of phases has no other structure of this formula, so none was compared.", "The gap of a halide in r²SCAN is typically 25 to 35% too narrow, by our tests."], "structure": {"cell": {"a": 4.482, "c": 23.646}, "sites": [["Cs", "2a", 0, 0, 0], ["Cs", "4e", 0, 0, 0.1857], ["Cd", "4e", 0, 0, 0.4052], ["F", "2b", 0, 0, 0.5], ["F", "4e", 0, 0, 0.3118], ["F", "8g", 0, 0.5, 0.0943]], "relaxed_in": "r²SCAN", "before_relaxation": {"source": "a calculated one from the Open Quantum Materials Database", "space_group": "I4/mmm", "cell": {"a": 4.433, "c": 23.188}, "sites": [["Cs", "2a", 0, 0, 0], ["Cs", "4e", 0, 0, 0.1865], ["Cd", "4e", 0, 0, 0.4037], ["F", "2b", 0, 0, 0.5], ["F", "4e", 0, 0, 0.3082], ["F", "8g", 0, 0.5, 0.0948]]}}, "values": {"formation_energy_eV_per_atom": -2.761, "energy_above_hull_meV_per_atom": 0, "cohesive_energy_eV_per_atom": 3.62, "band_gap_eV": 4.53, "gap_is_direct": false, "least_direct_gap_eV": 5.39, "density_g_per_cm3": 5.29, "volume_Å3_per_atom": 19.79, "magnetic_order": "none", "dimensions_of_bonding": 3, "is_polar": false, "nearest_neighbours_Å": {"Cd–F": 2.21, "Cs–F": 2.98}, "neighbours": {"Cs1": "12 F (8 at 3.16 and 4 at 3.17 Å) [CsF₁₂ cuboctahedron]", "Cs2": "9 F (1 at 2.98, 4 at 3.11 and 4 at 3.17 Å)", "Cd": "6 F (1 at 2.21 and 5 at 2.24 Å) [CdF₆ octahedron]", "F1": "2 Cd at 2.24 Å (180° apart) and 4 Cs at 3.17 Å", "F2": "1 Cd at 2.21 Å and 5 Cs (1 at 2.98 and 4 at 3.17 Å)", "F3": "2 Cd at 2.24 Å (179° apart) and 4 Cs (2 at 3.11 and 2 at 3.16 Å)"}, "shortest_distances_of_other_pairs_Å": {"Cs–Cd": 3.83}, "lowest_mixture_of_other_formulas": [{"formula": "Cs4Cd3F10", "space_group": "I4/mmm", "share_of_atoms": 0.708, "formation_energy_eV_per_atom": -2.752, "structure_is_from": "Alexandria"}, {"formula": "Cs2CdF4", "space_group": "I4/mmm", "share_of_atoms": 0.292, "formation_energy_eV_per_atom": -2.783, "structure_is_by_analogy": true}], "energy_above_that_mixture_meV_per_atom": 0}, "notes_on_the_results": {"notes": ["Through its 6 F, Cd shares corners with 5 Cd (Cd–F–Cd 179 to 180°). That count leaves out Cs.", "The relaxed crystal is itself among the listed phases, one from OQMD.", "No moments survive from a start with parallel spins.", "The band gap is indirect, from the zone-boundary point k = (0.5, 0.5, 0.5) to Γ. The least direct gap lies at Γ. Here k is in the reciprocal axes of the conventional cell."]}, "run_times": {"relaxation_and_ground_state": ["The learned potential PET-MAD, first guess at the structure, which DFT may not use (12 atoms): 23 s on 4 vCPUs (AMD EPYC).", "r²SCAN single point, 2 runs (12 atoms): 9 s (49 k-points, spin-polarised) and 10 s (243 k-points) on 4 vCPUs (AMD EPYC).", "r²SCAN relaxation (12 atoms, 49 k-points, 4 steps): 9 s on 4 vCPUs (AMD EPYC).", "r²SCAN single point with band energies, 6 runs (12 atoms, 49 k-points): from 7 s (bands at 11 k-points) to 13 s (bands at 50 k-points) on 4 vCPUs, summing to 58 s.", "Together these used 7.3 vCPU-minutes."]}}